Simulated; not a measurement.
{"formula": "ScVPd6", "space_group": "P4/mmm", "property": "magnetocrystalline anisotropy and orbital moments", "method": {"name": "r²SCAN with spin–orbit coupling, in the projected form, by second variation, summed by tetrahedra", "program": "dft", "known_error": "On 20 ferromagnetic metals in our tests, given their measured structures and orders, it had the measured easy direction for 16 and the anisotropy constant within a factor of two for 10, but another order can reverse its sign. r²SCAN has no unique form for spins that can tilt. On 60 random magnets with small cells, in the DFT code but with smearing, older PAW data and coarser k-meshes, the spin–orbit part in its multicollinear form, which we trust less, differed from the projected form's by a median of 21%, and had the other sign for 6. In the projected form, second variation came within 10% of self-consistent runs for 56 of the 58 of those that had both."}, "notes": ["In the calculated order, spins are opposed in all of the V–V pairs at 3.91 Å and in none at 5.53 Å. The real crystal's pattern can be another.", "The anisotropy is for 0 K, and includes the dipolar energy. We haven't tested the orbital moments against measurements.", "The remaining notes are on the crystal's structure and ground state.", "r²SCAN can give a metal moments that are too large, or that the real one lacks, and can choose the wrong order."], "values": {"anisotropy_constant_MJ_per_m3": -0.084, "anisotropy_energy_meV_per_magnetic_atom": -0.063, "easy_plane_at_right_angles_to": "c", "direction_is_clear_of_the_k_point_error": true, "orbital_moments_μB": {"spins along c": {"V": -0.002}, "spins along a": {"V": 0.005}}}, "structure": {"cell": {"a": 3.913, "c": 7.888}, "sites": [["Sc", "1a", 0, 0, 0], ["V", "1b", 0, 0, 0.5], ["Pd", "1c", 0.5, 0.5, 0], ["Pd", "1d", 0.5, 0.5, 0.5], ["Pd", "4i", 0, 0.5, 0.2585]], "relaxed_in": "r²SCAN", "starting_structure": "a calculated one from the Alexandria database"}, "ground_state": {"method": "r²SCAN", "program": "dft", "energy_above_hull_meV_per_atom": 0, "magnetic_order": "antiferromagnetic"}, "notes_on_the_results": {"notes": ["Spin–orbit coupling is added to the collinear state by second variation. In r²SCAN the spin moments within atomic spheres are V ±1.66 μB.", "The spins lie in the plane at right angles to c. Along c they cost 0.063 meV per magnetic atom more, so K = −0.084 MJ/m³, to within about 0.022 from the k-points and how they are summed.", "In meV per magnetic atom, the energy along a less that along c is made of −0.063 from spin–orbit coupling in second variation with smearing, −0.006 from removing the smearing and +0.005 from the dipolar fields between the atoms (without a sample's shape). Half the change in each element's spin–orbit energy is Sc −0.001, V +0.042, Pd −0.104. That splits what two elements cause together equally between them, and would add up to the first part if second order were exact.", "Orbital moments are means over a site's atoms, projected on orthogonalised (Löwdin) atomic orbitals, in second variation, and positive where parallel to the atom's spin.", "The dipolar part is summed over the spin density of the run without spin–orbit coupling. It leaves out each atom's field on itself, taking an atom to be all the points that lie nearest to it.", "In its projected form, r²SCAN sees the spin density only along the direction that is being tested, so a tilt of the spins away from that direction has no exchange field.", "The finest k-mesh has 1,176 points. The directions' energies are summed on it by tetrahedra, which have no smearing but converge more slowly with the k-mesh. The density, the spin and orbital moments and the elements' shares have a Gaussian smearing of 0.1 eV. The PAW data and the cutoff, of 429 eV, are the defaults of the DFT code."]}, "run_times": {"this_property": ["r²SCAN single point (16 atoms, 147 k-points, spin-polarised): 33 s on 4 vCPUs (Intel Xeon).", "NumPy and SciPy, dipolar sum over the spin density: 12 s on 4 vCPUs (Intel Xeon).", "r²SCAN single point with force-theorem magnetic anisotropy, continued from the converged state (16 atoms, 147 k-points, 1,176-point k-mesh for the non-self-consistent bands, spin-polarised): 5.8 min on 4 vCPUs (Intel Xeon).", "Together these used 26 vCPU-minutes."]}}